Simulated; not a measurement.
{"formula": "NaCo2TeO6", "space_group": "R3", "property": "effective masses", "method": {"name": "r²SCAN+U without spin–orbit coupling or phonons, as the bare bands' conductivity masses, averaged over each edge's carriers at 300 K", "program": "The DFT code and BoltzTraP2 26.3.1"}, "notes": ["A carrier's mass is the harmonic mean over directions.", "The distance to the next band is the least at one k-point, among the states within 0.1 eV of the edge.", "A density-of-states mass is that of one band with both spins which would hold as many carriers.", "The moments are held in their order, which a real crystal may have lost at 300 K. Another order, even of nearly the same energy, can halve or double a heavy mass.", "These masses can depend strongly on the U, and with the same U two codes differed by a quarter in one of our tests. Real carriers in such a crystal may hop as small polarons, which are left out.", "Coordinates of k are in the reciprocal axes of the conventional cell.", "The remaining notes are on the crystal's structure and ground state.", "In our tests on oxides, the gap in r²SCAN with a U missed measured ones by 0.5 eV on average, and was about as often too wide as too narrow.", "r²SCAN+U can choose the wrong magnetic order, or give one to a crystal that really has none."], "caution": "Some of these results are doubtful; see the notes after them.", "structure": {"cell": {"a": 5.086, "c": 14.56}, "sites": [["Na", "3a", 0, 0, 0], ["Co", "3a", 0, 0, 0.1995], ["Co", "3a", 0, 0, 0.7234], ["Te", "3a", 0, 0, 0.5211], ["O", "9b", 0.0095, 0.3592, 0.787], ["O", "9b", 0.0631, 0.7181, 0.2687]], "relaxed_in": "r²SCAN+U (U = 2.3 eV on Co)", "starting_structure": "a calculated one from the Alexandria database"}, "values": {"electron_mass_mₑ": 5.7, "electron_masses_by_direction_mₑ": {"in the ab plane": 5.0, "along c": 7.9}, "electron_density_of_states_mass_mₑ": 12, "effective_density_of_conduction_states_at_300_K_per_cm3": 1.1e+21, "conduction_bottom_at": "zone-boundary point k = (0, 0.5, 1)", "distance_to_the_next_conduction_band_of_its_spin_eV": 0.19, "distance_to_the_conduction_bottom_of_the_other_spin_eV": 0.02, "hole_mass_mₑ": 5.5, "hole_density_of_states_mass_mₑ": 11, "effective_density_of_valence_states_at_300_K_per_cm3": 9.2e+20, "valence_top_at": "near k = (0.4, 0.12, 0.34)", "distance_to_the_next_valence_band_of_its_spin_eV": 0.08, "distance_to_the_valence_top_of_the_other_spin_eV": 0.03}, "ground_state": {"method": "r²SCAN+U", "program": "dft", "energy_above_hull_meV_per_atom": 31, "magnetic_order": "ferromagnetic"}, "notes_on_the_results": {"notes": ["HSE06 puts the conduction bottom near k = (0.4, 0.12, 0.34), so the electrons' masses may differ from these.", "HSE06 puts the valence top near k = (0, 0, 0.62), so the holes' masses may differ from these.", "The remaining notes are on the crystal's structure and ground state.", "The crystal's relaxation began in space group P1 with 10 atoms in the primitive cell, and ended within 0.03 Å of the higher symmetry of space group R3."], "on_the_method": {"known_error": "We have no test on magnets or on bands as narrow as its electrons' and holes', whose masses depend strongly on the functional and the U, and whose real carriers often hop as small polarons."}}, "run_times": {"this_property": ["r²SCAN+U single point with band energies, 6 runs (10 atoms, 384 k-points, spin-polarised): from 25 s (bands at 2 k-points) to 97 s (bands at 320 k-points) on 16 vCPUs (Intel Xeon), summing to 6.0 min.", "BoltzTraP2, band interpolation and Boltzmann transport (10 atoms, 9 bands, 693 irreducible k-points): 25 s on 4 vCPUs (Intel Xeon).", "Together these used 97 vCPU-minutes."]}}